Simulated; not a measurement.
{"title": "The binding of Ti–P pairs in Mo", "host": {"structure": "body-centred cubic", "space_group": "Im-3m (229)", "sites_in_the_supercell": 108, "its_shortest_side_Å": 13.4}, "method": "Plane-wave PAW DFT in VASP 6.6.1, at 0 K and with no zero-point energy, in one periodic supercell of the ideal crystal. The learned potential PET-MAD proposed starts, and r²SCAN relaxed them. PBEsol and RPBE are single points on those structures, scaled to each one's own volume, and might themselves prefer others. All three share r²SCAN's corrections for a denser k-mesh and for elastic images. Relaxations were at a fixed lattice, at 420 eV on a 2×2×2 Γ-centred mesh. The pairs' began shaken, and any symmetry that they nearly ended with was then made exact. The guests' values are from final single points at 500 eV, on a 3×3×3 Γ-centred mesh, with Gaussian smearing of 0.2 eV extrapolated to none. The denser mesh is 5×5×5 Γ-centred, with r²SCAN's density held, so VASP warns of its stress and forces, which aren't used. The potential relaxed 16 placings of the pair, and r²SCAN 4 of those: the nearest few, and the potential's lowest. So a lower form, or a bound one further apart, can have been missed. Sites are compared without the correction for images, with a replaced atom going to the bulk. Alone, Ti was first relaxed without spin, and then given a starting moment in the final point. No lone moment over 0.15 μB lasted, and the pairs ran without spin. A run with spin began with a few cycles of PBEsol+U, which aren't meant to converge, so that its moments started full. No value has a U.", "definitions": "A binding energy is the total energy of the two lone guests' cells, less that of the pair's cell and the perfect one, so it's positive where they attract. It's corrected for each cell's elastic energy with its periodic images, by point dipoles in an anisotropic continuum, from r²SCAN's stresses and stiffness in all three methods. Each guest is on the site that r²SCAN found lowest for it alone, of those listed as tried, and may shift in a pair. Only the lowest place of each sort is given, and another, such as a second kind of void, can lie within 0.03 eV. The host lacks only the atoms that the guests replace. No further vacancy, antisite or third guest takes part, and nothing precipitates, though any of those may lie far lower. Spins are collinear, with no spin–orbit coupling. A relaxation volume is that by which the free crystal would swell, and a moment is that in the atom's own sphere. A guest's neighbours are the host's atoms up to 0.35 Å beyond its nearest. A lone guest's offset of under 0.1 Å from its site may only be left from a shaken start.", "lab_check": "Pairs of two substitutional guests narrowly missed one of our marks against measurements. For five first-neighbour pairs of In in Cu and Ag, measured by perturbed angular correlation (tabulated by Baumvol et al., Phys. Rev. B 22, 5115), r²SCAN's mean error is 0.032 eV, or 29% of their mean binding, where the mark was 30%. But its mean error in their differences is 78% of the mean difference, where the mark was 70%. The sign is right in those five, and in five of six others of In in Ag (measured by Sternik and Królas). The sixth, In–Mn, attracts in the lab, while r²SCAN finds next to no binding. No other host, and no non-metal guest, was checked.", "known_errors": "The cell's size is probably the largest error. Going from 108 to 256 atoms moved r²SCAN's binding energy of the closest pair by 0.004 eV (2%) for Al–Al in Cu and 0.005 (10%) for Cu–Cu in Al, but by 0.08 (48%) for Ti–O in Al, whose greatest fell by 0.06 (60%). So one of under about 0.1 eV may be the cell's, even where the methods agree. Relaxing at the coarser settings can leave 0.02 eV, which is 20% of a weak binding of 0.1 eV. In five cases, denser meshes moved r²SCAN's by up to 0.024 eV (at most 14% of a case's largest), and the other two methods', with the shared correction, by up to 0.04 (at most 42%). In two, a higher cutoff with harder datasets moved them by up to 0.008 eV (5%). Those tests moved a lone guest's relaxation volume by up to 1.3 Å³ (20%). A harder search with the same potential, from another seed, found no lower pair in 6 of 6 cases. All these tests were in Al or Cu, but for one of the self-consistent mesh in Mo. Halving the smearing moves a binding energy by 0.005 eV on average (5% of a weak one), and by up to 0.025. No second code has repeated these values.", "host's_volume_per_atom_Å³": {"r²SCAN": 15.7, "PBEsol": 15.36, "RPBE": 16.04}, "lone_guests_in_r²SCAN": {"Ti": {"site": "in place of Mo", "neighbours_Å": "8 Mo at 2.75", "off_its_site_Å": 0.0, "Bader_charge": 1.21, "moment_μB": 0.0, "relaxation_volume_Å³": -0.2, "principal_elastic_dipoles_eV": [-0.3, -0.3, -0.3]}, "P": {"site": "in place of Mo", "other_sites_tried_eV_above_it": {"between the sites": 3.84}, "neighbours_Å": "8 Mo at 2.72", "off_its_site_Å": 0.0, "Bader_charge": -1.01, "relaxation_volume_Å³": -3.9, "principal_elastic_dipoles_eV": [-6.7, -6.7, -6.7]}}, "pairs": [{"distance_Å": 2.73, "binding_energy_eV": {"r²SCAN": -0.108, "PBEsol": -0.118, "RPBE": -0.112}, "of_which_the_corrections_eV": {"for_images": 0.0, "to_the_densest_mesh": -0.004}, "r²SCAN": {"their_sites'_distance_Å": 2.73, "shared_neighbours": 0, "change_in_relaxation_volume_Å³": 0.3, "host's_largest_move_Å": 0.02, "Ti": {"neighbours_Å": "3 Mo at 2.73, 3 Mo at 2.74, 1 Mo at 2.75", "off_its_site_Å": 0.0, "Bader_charge": 1.2}, "P": {"neighbours_Å": "4 Mo at 2.72, 3 Mo at 2.73", "off_its_site_Å": 0.0, "Bader_charge": -1.08}}}, {"distance_Å": 3.03, "binding_energy_eV": {"r²SCAN": 0.016, "PBEsol": 0.019, "RPBE": 0.013}, "of_which_the_corrections_eV": {"for_images": 0.0, "to_the_densest_mesh": -0.011}, "r²SCAN": {"their_sites'_distance_Å": 3.15, "shared_neighbours": 4, "change_in_relaxation_volume_Å³": 0.1, "host's_largest_move_Å": 0.02, "Ti": {"neighbours_Å": "4 Mo at 2.72, 4 Mo at 2.77", "off_its_site_Å": 0.05, "Bader_charge": 1.19}, "P": {"neighbours_Å": "4 Mo at 2.69, 4 Mo at 2.76", "off_its_site_Å": 0.07, "Bader_charge": -1.04}}}, {"distance_Å": 4.46, "binding_energy_eV": {"r²SCAN": -0.02, "PBEsol": -0.019, "RPBE": -0.021}, "of_which_the_corrections_eV": {"for_images": 0.0, "to_the_densest_mesh": -0.005}, "r²SCAN": {"their_sites'_distance_Å": 4.46, "shared_neighbours": 2, "change_in_relaxation_volume_Å³": 0.0, "host's_largest_move_Å": 0.02, "Ti": {"neighbours_Å": "4 Mo at 2.74, 4 Mo at 2.75", "off_its_site_Å": 0.0, "Bader_charge": 1.22}, "P": {"neighbours_Å": "6 Mo at 2.72, 2 Mo at 2.73", "off_its_site_Å": 0.0, "Bader_charge": -1.02}}}, {"distance_Å": 5.22, "binding_energy_eV": {"r²SCAN": -0.001, "PBEsol": 0.007, "RPBE": 0.003}, "of_which_the_corrections_eV": {"for_images": 0.0, "to_the_densest_mesh": -0.001}, "r²SCAN": {"their_sites'_distance_Å": 5.23, "shared_neighbours": 0, "change_in_relaxation_volume_Å³": 0.0, "host's_largest_move_Å": 0.02, "Ti": {"neighbours_Å": "4 Mo at 2.74, 4 Mo at 2.75", "off_its_site_Å": 0.01, "Bader_charge": 1.21}, "P": {"neighbours_Å": "4 Mo at 2.72, 4 Mo at 2.73", "off_its_site_Å": 0.01, "Bader_charge": -1.02}}}], "greatest_binding_energy_of_these_eV": {"r²SCAN": 0.016, "PBEsol": 0.019, "RPBE": 0.013}, "the_methods'_agreement": {"the_closest_form": "repels in r²SCAN, PBEsol and RPBE", "each_method's_lowest_form": "is within 0.02 eV of no binding in r²SCAN, PBEsol and RPBE", "methods_that_prefer_another_form_than_r²SCAN's_by_over_0.02_eV": "none"}, "atoms_near_r²SCAN's_lowest_pair_Å": "Ti 0.00 0.00 0.00; P 0.00 0.00 -3.03; Mo 1.59 -1.59 -1.54; Mo -1.59 1.59 -1.54; Mo 1.59 1.59 -1.54; Mo -1.59 -1.59 -1.54; Mo -1.57 -1.57 -4.67; Mo 1.57 -1.57 -4.67; Mo -1.57 1.57 -4.67; Mo 1.57 1.57 -4.67; Mo 1.58 1.58 1.63; Mo -1.58 -1.58 1.63; Mo -1.58 1.58 1.63; Mo 1.58 -1.58 1.63; Mo 0.00 -3.14 -3.10; Mo -3.14 0.00 -3.10; Mo 3.14 0.00 -3.10; Mo 0.00 3.14 -3.10; Mo 3.14 0.00 0.05; Mo 0.00 3.14 0.05; Mo 0.00 -3.14 0.05; Mo -3.14 0.00 0.05; Mo 0.00 0.00 3.19; Mo 0.00 0.00 -6.24", "run_times": ["a reference's energy against its size, by r²SCAN in VASP (1 atoms): 62 s on 32 vCPUs (AMD EPYC).", "a reference's energy against its size, by PBEsol in VASP (1 atoms): 46 s on 32 vCPUs (AMD EPYC).", "a reference's energy against its size, by RPBE in VASP (1 atoms): 48 s on 32 vCPUs (AMD EPYC).", "a relaxation by r²SCAN at the quick settings, in VASP, 9 runs (108 to 109 atoms): 2,053 to 8,305 s each on 32 vCPUs (AMD EPYC, Intel Xeon).", "the strained host, for its stiffness, by r²SCAN in VASP, 6 runs (1 atoms): 311 to 1,766 s each on 32 vCPUs (AMD EPYC).", "tests of the perfect cell for a distortion and a moment, by r²SCAN in VASP (108 atoms): 12,443 s on 32 vCPUs (AMD EPYC).", "a single point by r²SCAN at the final settings, and on a denser mesh with its density held, in VASP, 8 runs (108 to 109 atoms): 4,517 to 12,376 s each on 32 vCPUs (AMD EPYC, Intel Xeon).", "a search with the learned potential PET-MAD, 5 runs: 38 to 107 s each on 8 vCPUs (AMD EPYC).", "a single point by PBEsol at the final settings, in VASP, 7 runs (108 atoms): 753 to 1,869 s each on 32 vCPUs (AMD EPYC, Intel Xeon).", "a single point by RPBE at the final settings, in VASP, 7 runs (108 atoms): 889 to 1,937 s each on 32 vCPUs (AMD EPYC, Intel Xeon)."]}